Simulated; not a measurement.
{"formula": "Ba4In2O7", "space_group": "Cmcm", "property": "surface energy and band edges", "of": {"face": "(1 5 1)", "termination": "half a plane of Ba, with InO2 at 0.42 Å beneath it as cut"}, "method": {"name": "r²SCAN+rVV10 on a slab, with HSE06 for the band edges that are marked so", "program": "dft", "known_error": "In our tests on ten faces, ionisation energies were on average 0.4 eV off in HSE06 and 0.8 in r²SCAN, and up to 1.1 and 1.7 too low (MgO), and seven faces' affinities 0.3 and 0.4 eV off on average, and up to 0.9 and 1.2; the surface energy is untested."}, "notes": ["The band edges are the crystal's own, and leave out the face's states in the gap.", "Layers, chains or molecules can stay where the learned potential left them, with forces under the limit, so the outer atoms' moves are unsure.", "The cut leaves half of one plane on each side, and a face that ends in a whole plane can have very different values.", "The cut breaks 17.9 Ba–O (2.61 to 3.06 Å) and 4.1 In–O (2.09 to 2.26 Å) bonds per nm², for the two new faces together.", "The slab is bare and stoichiometric. A learned potential (PET-OMat) chose its cut and starting positions, from which r²SCAN+rVV10 relaxed it, with its middle held. A reconstruction may have been missed.", "The remaining notes are on the crystal's structure and ground state.", "The gap of an oxide of Zn, Cd, In or tetravalent Sn in r²SCAN+rVV10 is often half the real one."], "caution": "Some of these results are doubtful; see the notes after them.", "structure": {"cell": {"a": 5.9, "b": 27.827, "c": 5.913}, "sites": [["Ba", "4c", 0, 0.0483, 0.25], ["Ba", "4c", 0, 0.1857, 0.25], ["Ba", "4c", 0, 0.3135, 0.25], ["Ba", "4c", 0, 0.4473, 0.25], ["In", "4c", 0, 0.611, 0.25], ["In", "4c", 0, 0.8754, 0.25], ["O", "4c", 0, 0.5369, 0.25], ["O", "4c", 0, 0.7941, 0.25], ["O", "4c", 0, 0.9545, 0.25], ["O", "16h", 0.2429, 0.3714, 0.5068]], "relaxed_in": "r²SCAN+rVV10", "starting_structure": "a calculated one from the Alexandria database", "slab": {"atoms": 156, "thickness_A": 20.0, "surface_cell": {"a": 8.35, "b": 17.52, "gamma": 83.2}}}, "values": {"surface_energy_J_per_m2": 0.77, "ionisation_energy_eV": 3.1, "electron_affinity_eV": 1.1, "ionisation_energy_hse06_eV": 3.55, "electron_affinity_hse06_eV": 0.67, "gap_at_face_eV": 1.0, "empty_surface_states_below_conduction_bottom_eV": 1.01, "tensile_surface_stress_averaged_over_directions_N_per_m": 1.6, "outer_atoms_move_out_from_slab_middle_A": {"Ba": {"least": -0.53, "greatest": -0.36}}}, "ground_state": {"method": "r²SCAN+rVV10", "program": "dft", "energy_above_hull_meV_per_atom": 89, "magnetic_order": "none"}, "notes_on_the_results": {"notes": ["Relaxing forms new Ba–O bonds of 2.52 Å in place of severed ones.", "It moves O atoms by up to 1.6 Å, so the values are of a face that has rearranged, and may no longer end as it was cut.", "The surface energy isn't converged with thickness: a thinner slab gives 0.84 J/m².", "The gap at the face isn't converged with thickness: a thinner slab's is at most 0.58 eV.", "The surface stress isn't converged with thickness: a thinner slab gives 1.1 N/m.", "Another cut of this face, which the learned potential puts about as low or lower, wasn't calculated to the end or failed a check.", "The remaining notes are on the crystal's structure and ground state.", "Learned potentials relaxed some other structures of this formula and put them higher, and DFT didn't calculate them, so one may still be lower."]}, "run_times": {"this_property": ["The learned potential PET-OMat, first guess at the structure, which DFT may not use (26 atoms): 9 s on 4 vCPUs (AMD EPYC).", "The learned potential PET-OMat, screening and relaxations of candidate slabs, 5 runs: from 3.1 min (at most 200 atoms, 1 face) to 13 min (at most 128 atoms, 14 faces) on 16 vCPUs (AMD EPYC), summing to 37 min.", "r²SCAN+rVV10 relaxation in a fixed cell, 8 runs (cell with vacuum): from 64 s (104 atoms, 2 k-points, 7 steps) to 10 min (104 atoms, 4 k-points, 28 steps) on 16 vCPUs (AMD EPYC), summing to 35 min.", "r²SCAN+rVV10 single point, 19 runs: from 19 s (52 atoms, 20 k-points) to 15 min (156 atoms, 20 k-points, cell with vacuum) on 16 vCPUs (AMD EPYC), summing to 45 min.", "r²SCAN+rVV10 single point (26 atoms, 40 k-points): 32 s on 4 vCPUs (AMD EPYC).", "r²SCAN+rVV10 single point with band energies, 4 runs (156 atoms, cell with vacuum): from 4.7 min (6 k-points, bands at 14 k-points) to 10 min (4 k-points, bands at 14 k-points) on 16 vCPUs (AMD EPYC), summing to 28 min.", "r²SCAN+rVV10 single point with band energies, 2 runs (26 atoms, bands at 1 k-point): 22 s (20 k-points) and 23 s (36 k-points) on 4 vCPUs (AMD EPYC).", "HSE06 single point with band energies (26 atoms, 36 k-points, bands at 2 k-points): 36 s on 32 vCPUs (AMD EPYC).", "HSE06 single point, 2 runs (104 atoms, cell with vacuum): 3.4 min (2 k-points) and 6.7 min (4 k-points) on 16 vCPUs (AMD EPYC).", "Together these used 42 vCPU-hours.", "These runs were for 6 cuts of its faces together."]}}